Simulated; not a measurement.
{"property": "formation energy and charge levels of a defect in a 2D semiconductor or insulator", "host": "monolayer WTe₂ (2H)", "formula": "WTe2", "defect": "an interstitial of Ti inside the layer", "symbol": "Ti_i", "series": ["Interstitials in monolayer WTe₂, with what is put in changing", "Monolayers with Ti as an interstitial, with the host changing"], "method": "Plane-wave PAW DFT in our DFT code, on a free-standing monolayer that repeats only in its plane, with no symmetry and no vibrations. r²SCAN+rVV10 made 105 rough relaxations in a cell of 36 sites at one k-point, from different sites, remade bonds, random moves and net spins, and from the lowest neutral shapes among 120 relaxations in a learned potential. The search had no starts from the learned potential PET-MAD. In 3,051 other cases its starts gave a neutral form over 0.1 eV (4% of a typical gap) below the other first starts' in 1.0%, and such a form of another defect in 2.4%. That test covered only neutral states. r²SCAN+rVV10 relaxed the lowest few at each charge in the main cell of 108 sites at Γ, and HSE06, which has no dispersion here, relaxed the lowest few of those, and each charge's shape at the next. r²SCAN+rVV10 also tried HSE06's lowest. rev-vdW-DF2 relaxed only r²SCAN+rVV10's lowest, or failing that HSE06's. Each of these three functionals has its own lattice, which is held. Forces were brought under 0.025 eV/Å. The charges from −2 to +2 were tried. The screened hybrid is a single point on HSE06's structure. It is r²SCAN with a share of exact exchange that follows the sheet's calculated screening, from 5% at short range to 100% at long range. Spin–orbit coupling is only in the values that name it, which are single points with any moment along the normal. Each listed charge's lowest state in the main cell was tested by our DFT code's search for lower electronic states. A charged cell is corrected to a lone defect by our own form of the dielectric-slab correction (after Komsa and others, Phys. Rev. X 4, 031044), with r²SCAN+rVV10's static polarisabilities and the far atoms' potentials.", "lab_check_and_known_error": "This kind missed its lab check for levels, sites and ionisation energies, and passed it for the type of doping. The levels were measured by tunnelling in Mo and W dichalcogenides on substrates, while these sheets are free, and are themselves uncertain by 0.1 to 0.35 eV. With spin–orbit shifts added, HSE06's one-electron levels missed 21 measured depths by 0.30 eV on average (14% of the gap, against a mark of 10%), mostly by being shallower, and ordered 87% of clearly different pairs rightly. Its charge transition levels missed 12 by 0.29 eV (15%), the screened hybrid's by 0.27 (14%), and both ordered only 55% rightly. HSE06 had the measured type of doping in 24 of 26 cases, and the site, shape or spin in 10 of 14, some of them measured on thicker crystals, and two hosts' ionisation energies missed by 3% on average. Before doubtful measurements were set aside those were 25 of 29, 10 of 15 and, for three hosts, 6%. No formation energy was checked against a measurement. In r²SCAN+rVV10, and mostly in Mo and W dichalcogenides, a cell about twice as large moved formation energies and levels by 0.02 eV on average (under 1% of the mean energy or gap), though a shallow carrier's can move by 0.2. In that functional VASP repeated 49 formation energies to 0.02 eV on average (0.7% of their mean size), and 99 levels to under 0.01 eV (0.3% of the gap). In 59 cases from across this kind, a search with three times the starts found an HSE06 state that was over 0.1 eV lower (4% of a typical gap) at 10 of 195 charges, by up to 0.85 eV, though at none in a Mo or W dichalcogenide.", "definitions": "A defect counts as named while its guests stay near their sites and no other atom leaves its own by most of a bond. Other defects of the same atoms, such as swaps, weren't searched in full. Charge transition levels are thermodynamic, between the lowest shapes and spins found at each charge, and include the weakly screened energy of charging a sheet in vacuum. Of the band gaps, only the screened hybrid's and G₀W₀'s have that energy too, so a level just beyond another method's edge (a negative depth) can be inside a free sheet's gap. The screened hybrid's depths can be a few tenths of an eV too large, as its gap is mostly wider than G₀W₀'s and lacks spin–orbit coupling. A substrate or a dielectric would narrow the gap, and make donors and acceptors shallower. A carrier spreads over the cell if its mean weight on the outer half of the atoms is over 60% of that on all. A charge that is only such a carrier isn't counted, and a method that doesn't hold a charge has no value for its levels. A defect that is positive at mid-gap acts as a donor, and one that is negative as an acceptor, while a neutral one may still be a deep trap. There two charges are given where a level lies within 0.1 eV, and a neutral defect's spread carrier counts as given up. The screening length is 2π times the in-plane polarisability. One-electron levels are Kohn–Sham eigenvalues above that method's valence band, aligned by the far atoms with no charge correction. They're among the ten bands on either side of the last filled one, less those that spread over the cell. Without spin or spin–orbit coupling each holds two electrons. HSE06's solid reservoirs have r²SCAN+rVV10's cells, which are scaled to its own minimum unless they hold layers, chains or molecules. In a limit that is rich in one of the host's elements, the monolayer sets the other's, and no further compound is considered. A method in which the monolayer is unstable against its elements has no such limits. Heights count from the bent sheet, and nearest atoms are in Å from the defect's middle, with z along the normal. Moments are Hirshfeld's. A small v is a vacancy.", "notes": ["This semiconducting 2H form of WTe₂ is metastable. In r²SCAN+rVV10 the 1T′ monolayer is 0.12 eV lower for each formula unit.", "In HSE06 the level to the charge +2 lies well inside the valence band, and isn't listed."], "host_values": {"lattice_constants_Å": {"HSE06": [3.52], "r²SCAN+rVV10": [3.538], "rev-vdW-DF2": [3.541]}, "bonds_in_HSE06_Å": {"W–Te": [2.71]}, "band_gap_eV": {"HSE06": 1.53, "screened hybrid": 1.9, "r²SCAN+rVV10": 1.18, "rev-vdW-DF2": 1.1, "r²SCAN+rVV10 with spin–orbit coupling": 0.86, "G₀W₀ from r²SCAN, on HSE06's structure": 1.71}, "valence_band_from_the_vacuum_eV": {"HSE06": -5.0, "screened hybrid": -5.2, "r²SCAN+rVV10": -4.88, "rev-vdW-DF2": -4.9, "r²SCAN+rVV10 with spin–orbit coupling": -4.59}, "static_screening_length_in_r²SCAN+rVV10_Å": 61.4, "carriers_trapped_by_the_perfect_sheet": {"about": "In the same cells and methods, the sheet with no defect was searched for a pair of holes or of electrons that traps itself, from joined atoms and broken bonds, and in HSE06 for a single carrier, from a few distortions. A positive depth means that they are lower trapped than in the band, and a negative one that the state is metastable. No barrier to trapping was calculated, and none of this was checked against a measurement.", "states": [{"carriers": "an electron", "structure_in_HSE06": "No bond is made or broken. The largest moment is 0.49 μB, on W.", "transition": "(0/-1)", "below_the_conduction_band_eV": {"HSE06": -0.28, "screened hybrid": -0.08}}]}, "formation_energy_eV_per_formula_unit": {"HSE06": -0.39, "r²SCAN+rVV10": 0.01, "rev-vdW-DF2": 0.06}}, "formation_energy_when_neutral_eV": {"from hcp Ti": {"HSE06": 0.39, "r²SCAN+rVV10": 0.42, "rev-vdW-DF2": 0.6}}, "energy_released_as_the_free_neutral_atom_joins_the_sheet_eV": {"HSE06": 3.7, "r²SCAN+rVV10": 4.45, "rev-vdW-DF2": 4.81}, "charge_with_the_Fermi_level_at_mid_gap": {"HSE06": "0", "screened hybrid": "0", "r²SCAN+rVV10": "0", "rev-vdW-DF2": "0"}, "charges_stable_within_the_gap": {"HSE06": [0, -1], "screened hybrid": [1, 0, -1]}, "charge_transition_levels": [{"transition": "(+1/0)", "from_the_vacuum_eV": {"HSE06": -5.04, "screened hybrid": -4.97, "r²SCAN+rVV10": -4.99, "rev-vdW-DF2": -5.03}, "above_the_valence_band_eV": {"HSE06": -0.04, "screened hybrid": 0.23, "r²SCAN+rVV10": -0.11, "rev-vdW-DF2": -0.13}, "below_the_conduction_band_eV": {"HSE06": 1.57, "screened hybrid": 1.67, "r²SCAN+rVV10": 1.29, "rev-vdW-DF2": 1.23}}, {"transition": "(0/-1)", "from_the_vacuum_eV": {"HSE06": -3.73, "screened hybrid": -3.7, "r²SCAN+rVV10": -3.75, "rev-vdW-DF2": -3.74, "r²SCAN+rVV10 with spin–orbit coupling": -3.75}, "above_the_valence_band_eV": {"HSE06": 1.27, "screened hybrid": 1.5, "r²SCAN+rVV10": 1.13, "rev-vdW-DF2": 1.16, "r²SCAN+rVV10 with spin–orbit coupling": 0.84}, "below_the_conduction_band_eV": {"HSE06": 0.26, "screened hybrid": 0.4, "r²SCAN+rVV10": 0.05, "rev-vdW-DF2": -0.06, "r²SCAN+rVV10 with spin–orbit coupling": 0.01}}, {"transition": "(-1/-2)", "from_the_vacuum_eV": {"HSE06": -3.18, "screened hybrid": -3.14, "r²SCAN+rVV10": -3.18, "rev-vdW-DF2": -3.27, "r²SCAN+rVV10 with spin–orbit coupling": -3.16}, "above_the_valence_band_eV": {"HSE06": 1.82, "screened hybrid": 2.06, "r²SCAN+rVV10": 1.7, "rev-vdW-DF2": 1.63, "r²SCAN+rVV10 with spin–orbit coupling": 1.43}, "below_the_conduction_band_eV": {"HSE06": -0.29, "screened hybrid": -0.16, "r²SCAN+rVV10": -0.52, "rev-vdW-DF2": -0.53, "r²SCAN+rVV10 with spin–orbit coupling": -0.58}, "notes_on_the_results": {"caution": ["In HSE06 and the screened hybrid the perfect sheet's own level for trapped electrons is deeper than this one or within 0.2 eV of it, so in this step the defect holds them little better, if at all."]}}], "agreement_of_the_methods": "HSE06, r²SCAN+rVV10 and rev-vdW-DF2 agree on the sign of the formation energy from the elements, and span 0.21 eV, or 35% of the largest. HSE06, screened hybrid, r²SCAN+rVV10 and rev-vdW-DF2 agree on its charge at mid-gap. From the vacuum, the 4 functionals' (+1/0) levels span 0.07 eV, or 5% of HSE06's gap. From the vacuum, the 4 functionals' (0/-1) levels span 0.05 eV, or 3% of HSE06's gap. From the vacuum, the 4 functionals' (-1/-2) levels span 0.13 eV, or 9% of HSE06's gap.", "states": [{"charge": 1, "method": "HSE06", "net_spin_μB": 1, "structure": "One W lies in the sheet's middle plane, in a hollow, with 1 Ti at 2.51 Å, 2 W at 2.55 Å and 6 Te at 2.71 (×4) and 2.78 (×2) Å. One Ti lies 0.63 Å sideways from a site of W, with 5 W at 2.51, 3.02 (×2) and 3.66 (×2) Å and 6 Te at 2.57 (×2) and 3.06 (×4) Å. Of the host's atoms, these have drawn together: W–W from 3.52 to 3.14 Å (×2).", "largest_moments_μB": ["Ti 0.43", "W 0.31", "W 0.05", "W 0.05"], "Bader_charges_e": ["W +0.42", "Ti +1.32"], "one_electron_levels_in_the_gap_eV": {"HSE06": ["1.14: up, empty, 60% on W, 34% on Te, 7% on Ti", "0.57: down, empty, 53% on W, 26% on Te, 21% on Ti", "1.25: down, empty, 60% on W, 34% on Te, 6% on Ti"]}, "charge_correction_eV": 0.67, "nearest_atoms": ["W 0.00 -1.26 0.00", "Ti 0.00 1.26 0.00", "W -2.16 -2.61 0.00", "W 2.16 -2.61 0.00", "Te 0.00 2.88 2.00", "Te 0.00 2.88 -2.00", "Te -1.86 -0.40 1.77", "Te -1.86 -0.40 -1.77", "Te 1.86 -0.40 1.78", "Te 1.86 -0.40 -1.77", "Te 0.00 -3.44 1.73", "Te 0.00 -3.44 -1.73", "W 1.75 3.71 0.00", "W -1.76 3.71 0.00", "W -3.62 0.69 0.00", "W 3.62 0.69 0.00"], "next_states_found": [{"higher_by_eV": {"HSE06": 0.07}, "net_spin_μB": 1, "structure": "One W lies in the sheet's middle plane, in a hollow, with 2 W at 2.58 and 2.61 Å, 6 Te at 2.69 (×2), 2.71 (×2) and 2.83 (×2) Å and 1 Ti at 2.86 Å. One Ti lies in the sheet's middle plane, in a hollow, with 4 W at 2.60, 2.79, 2.86 and 3.75 Å and 6 Te at 2.65 (×2), 2.81 (×2) and 3.03 (×2) Å. A site of W is empty, and around it Te–Te is 3.53, 3.71, 3.79 (×4), 3.81 and 3.88 (×2) Å, against 3.52 and 3.59 Å in the perfect sheet. Of the host's atoms, these have drawn together: W–W from 3.52 to 3.16 Å (×2)."}, {"higher_by_eV": {"HSE06": 0.34}, "net_spin_μB": 3, "structure": "One W lies in the sheet's middle plane, in a hollow, with 2 W at 2.61 Å, 6 Te at 2.69 (×2), 2.74 (×2) and 2.84 (×2) Å and 1 Ti at 2.84 Å. One Ti lies in the sheet's middle plane, in a hollow, with 3 W at 2.65, 2.70 and 2.84 Å and 6 Te at 2.70 (×2), 2.76 (×2) and 2.94 (×2) Å. A site of W is empty, and around it Te–Te is 3.54, 3.60, 3.70, 3.76 (×2), 3.86 (×2) and 3.95 (×2) Å, against 3.52 and 3.59 Å in the perfect sheet. Of the host's atoms, these have drawn together: W–W from 3.52 to 3.15 Å (×2)."}]}, {"charge": 0, "method": "HSE06", "net_spin_μB": 0, "structure": "One W lies in the sheet's middle plane, in a hollow, with 1 Ti at 2.48 Å, 2 W at 2.54 Å and 6 Te at 2.72 (×4) and 2.76 (×2) Å. One Ti lies 0.55 Å sideways from a site of W, with 5 W at 2.48, 3.12 (×2) and 3.64 (×2) Å and 6 Te at 2.60 (×2) and 3.00 (×4) Å. Of the host's atoms, these have drawn together: W–W from 3.52 to 3.14 Å (×2) and W–W from 3.52 to 3.16 Å (×2).", "Bader_charges_e": ["W +0.40", "Ti +1.35"], "one_electron_levels_in_the_gap_eV": {"HSE06": ["1.32: empty, 61% on W, 33% on Te, 6% on Ti"], "r²SCAN+rVV10 with spin–orbit coupling": ["0.75 (×2): empty"]}, "nearest_atoms": ["W 0.00 -1.24 0.00", "Ti 0.00 1.24 0.00", "W -2.18 -2.55 0.00", "W 2.18 -2.55 0.00", "Te 0.00 2.94 1.96", "Te 0.00 2.94 -1.96", "Te -1.86 -0.33 1.76", "Te -1.86 -0.33 -1.76", "Te 1.86 -0.33 1.76", "Te 1.86 -0.33 -1.76", "Te 0.00 -3.38 1.74", "Te 0.00 -3.38 -1.74", "W 1.78 3.80 0.00", "W -1.78 3.80 0.00", "W -3.61 0.78 0.00", "W 3.61 0.78 0.00"], "next_states_found": [{"higher_by_eV": {"HSE06": 0.33}, "net_spin_μB": 0, "structure": "One W lies in the sheet's middle plane, in a hollow, with 2 W at 2.58 and 2.61 Å, 6 Te at 2.69 (×2), 2.72 (×2) and 2.84 (×2) Å and 1 Ti at 2.87 Å. One Ti lies in the sheet's middle plane, in a hollow, with 4 W at 2.60, 2.78, 2.87 and 3.67 Å and 6 Te at 2.64 (×2), 2.79 (×2) and 3.02 (×2) Å. A site of W is empty, and around it Te–Te is 3.58, 3.68, 3.79 (×2) and 3.84 (×5) Å, against 3.52 and 3.59 Å in the perfect sheet. Of the host's atoms, these have drawn together: W–W from 3.52 to 3.15 Å and W–W from 3.52 to 3.17 Å."}, {"higher_by_eV": {"HSE06": 0.34}, "net_spin_μB": 2, "structure": "One W lies in the sheet's middle plane, in a hollow, with 2 W at 2.60 Å, 6 Te at 2.69 (×2), 2.73 (×2) and 2.84 (×2) Å and 1 Ti at 2.88 Å. One Ti lies in the sheet's middle plane, in a hollow, with 3 W at 2.61, 2.67 and 2.88 Å and 6 Te at 2.68 (×2), 2.79 (×2) and 2.93 (×2) Å. A site of W is empty, and around it Te–Te is 3.52, 3.70 (×2), 3.74 (×2), 3.85 (×2) and 3.92 (×2) Å, against 3.52 and 3.59 Å in the perfect sheet. Of the host's atoms, these have drawn together: W–W from 3.52 to 3.16 Å."}]}, {"charge": -1, "method": "HSE06", "net_spin_μB": 1, "structure": "One W lies in the sheet's middle plane, in a hollow, with 2 W at 2.60 Å, 6 Te at 2.68 (×2), 2.73 (×2) and 2.83 (×2) Å and 1 Ti at 2.86 Å. One Ti lies in the sheet's middle plane, in a hollow, with 3 W at 2.61, 2.69 and 2.86 Å and 6 Te at 2.67 (×2), 2.79 (×2) and 2.95 (×2) Å. A site of W is empty, and around it Te–Te is 3.50, 3.66, 3.68 (×2), 3.70, 3.84 (×2) and 3.91 (×2) Å, against 3.52 and 3.59 Å in the perfect sheet. Of the host's atoms, these have drawn together: W–W from 3.52 to 3.16 Å.", "largest_moments_μB": ["W 0.43", "Ti 0.15", "W 0.13", "W 0.07", "W 0.06"], "Bader_charges_e": ["W +0.53", "Ti +1.30"], "one_electron_levels_in_the_gap_eV": {"HSE06": ["0.21: up, filled, 66% on W, 28% on Te, 6% on Ti", "0.41: up, filled, 60% on W, 31% on Te, 9% on Ti", "1.40: up, empty, 69% on W, 28% on Te", "0.02: down, filled, 61% on W, 27% on Te, 11% on Ti", "0.38: down, filled, 67% on W, 29% on Te", "1.22: down, empty, 63% on W, 29% on Te, 8% on Ti", "1.50: down, empty, 74% on W, 21% on Te"], "r²SCAN+rVV10 with spin–orbit coupling": ["0.08: filled", "0.18: filled", "0.22: filled", "0.68: empty", "0.81: empty"]}, "charge_correction_eV": 0.65, "nearest_atoms": ["W -1.45 0.36 0.00", "Ti 1.41 0.18 0.00", "W -1.70 2.95 0.00", "W -3.78 -0.81 0.00", "W 3.83 -0.82 0.00", "Te 1.91 -1.67 1.85", "Te 1.91 -1.67 -1.85", "Te -1.77 -1.65 1.75", "Te -1.77 -1.65 -1.75", "W 1.77 2.85 0.00", "Te 0.02 1.76 1.83", "Te 0.02 1.75 -1.83", "Te -3.42 1.45 1.70", "Te -3.42 1.45 -1.70", "Te 3.49 1.42 1.68", "Te 3.49 1.42 -1.68", "W 1.77 -3.70 0.00", "W -1.69 -3.74 0.00"], "next_states_found": [{"higher_by_eV": {"HSE06": 0.15}, "net_spin_μB": 1, "structure": "One W lies in the sheet's middle plane, in a hollow, with 1 Ti at 2.48 Å, 2 W at 2.55 Å and 6 Te at 2.72 (×4) and 2.74 (×2) Å. One Ti lies 0.51 Å sideways from a site of W, with 5 W at 2.48, 3.14 (×2) and 3.67 (×2) Å and 6 Te at 2.61 (×2) and 2.99 (×4) Å. Of the host's atoms, these have drawn together: W–W from 3.52 to 3.13 Å (×2) and W–W from 3.52 to 3.15 Å (×2)."}, {"higher_by_eV": {"HSE06": 0.24}, "net_spin_μB": 3, "structure": "One W lies in the sheet's middle plane, in a hollow, with 2 W at 2.60 Å, 6 Te at 2.68 (×2), 2.74 (×2) and 2.84 (×2) Å and 1 Ti at 2.89 Å. One Ti lies in the sheet's middle plane, in a hollow, with 3 W at 2.61, 2.69 and 2.89 Å and 6 Te at 2.67 (×2), 2.79 (×2) and 2.95 (×2) Å. A site of W is empty, and around it Te–Te is 3.52, 3.66, 3.72, 3.78 (×2), 3.85 (×2) and 3.92 (×2) Å, against 3.52 and 3.59 Å in the perfect sheet. Of the host's atoms, these have drawn together: W–W from 3.52 to 3.17 Å."}]}, {"charge": -2, "method": "HSE06", "net_spin_μB": 0, "structure": "One W lies in the sheet's middle plane, in a hollow, with 2 W at 2.60 Å, 6 Te at 2.68 (×2), 2.72 (×2) and 2.81 (×2) Å and 1 Ti at 2.83 Å. One Ti lies in the sheet's middle plane, in a hollow, with 3 W at 2.65, 2.67 and 2.83 Å and 6 Te at 2.68 (×2), 2.78 (×2) and 2.95 (×2) Å. A site of W is empty, and around it Te–Te is 3.43, 3.58 (×2), 3.64, 3.67, 3.85 (×2) and 3.94 (×2) Å, against 3.52 and 3.59 Å in the perfect sheet. Of the host's atoms, these have drawn together: W–W from 3.52 to 3.16 Å.", "Bader_charges_e": ["W +0.47", "Ti +1.32"], "one_electron_levels_in_the_gap_eV": {"HSE06": ["0.09: filled, 57% on W, 28% on Te, 15% on Ti", "0.39: filled, 68% on W, 29% on Te", "0.74: filled, 60% on W, 28% on Te, 12% on Ti", "1.51: empty, 74% on W, 24% on Te"], "r²SCAN+rVV10 with spin–orbit coupling": ["0.21 (×2): filled", "0.51 (×2): filled"]}, "charge_correction_eV": 2.65, "nearest_atoms": ["W -1.44 0.37 0.00", "Ti 1.39 0.19 0.00", "W -1.71 2.96 0.00", "W -3.75 -0.85 0.00", "W 3.83 -0.85 0.00", "W 1.80 2.83 0.00", "Te 1.89 -1.69 1.83", "Te 1.89 -1.69 -1.83", "Te -1.69 -1.67 1.71", "Te -1.69 -1.67 -1.71", "Te 0.02 1.77 1.82", "Te 0.02 1.77 -1.82", "Te -3.40 1.42 1.71", "Te -3.40 1.42 -1.71", "Te 3.50 1.38 1.68", "Te 3.50 1.38 -1.68", "W 1.78 -3.74 0.00", "W -1.65 -3.79 0.00"], "next_states_found": [{"higher_by_eV": {"HSE06": 0.16}, "net_spin_μB": 2, "structure": "One W lies in the sheet's middle plane, in a hollow, with 2 W at 2.63 Å, 6 Te at 2.68 (×2), 2.73 (×2) and 2.82 (×2) Å and 1 Ti at 2.86 Å. One Ti lies in the sheet's middle plane, in a hollow, with 3 W at 2.62, 2.69 and 2.86 Å and 6 Te at 2.67 (×2), 2.77 (×2) and 2.94 (×2) Å. A site of W is empty, and around it Te–Te is 3.46, 3.64, 3.69 (×3), 3.88 (×2) and 3.92 (×2) Å, against 3.52 and 3.59 Å in the perfect sheet. Of the host's atoms, these have drawn together: W–W from 3.52 to 3.14 Å."}, {"higher_by_eV": {"HSE06": 0.5}, "net_spin_μB": 0, "structure": "One W lies in the sheet's middle plane, in a hollow, with 1 Ti at 2.48 Å, 2 W at 2.55 Å and 6 Te at 2.71 (×4) and 2.74 (×2) Å. One Ti lies 0.52 Å sideways from a site of W, with 5 W at 2.48, 3.15 (×2) and 3.71 (×2) Å and 6 Te at 2.62 (×2) and 2.98 (×4) Å. Of the host's atoms, these have drawn together: W–W from 3.52 to 3.12 Å (×2), W–W from 3.52 to 3.13 Å and W–W from 3.52 to 3.14 Å."}]}], "lowest_neutral_shapes_of_the_search": [{"method": "r²SCAN+rVV10, roughly, in the small cell", "above_the_lowest_eV": 0.0, "net_spin_μB": 0, "structure": "One W lies in the sheet's middle plane, in a hollow, with 1 Ti at 2.49 Å, 2 W at 2.54 Å and 6 Te at 2.72 (×4) and 2.76 (×2) Å. One Ti lies 0.57 Å sideways from a site of W, with 5 W at 2.49, 3.10, 3.12, 3.61 and 3.64 Å and 6 Te at 2.61 (×2), 2.99 (×2) and 3.01 (×2) Å. Of the host's atoms, these have drawn together: W–W from 3.54 to 3.11 Å, W–W from 3.54 to 3.13 Å, W–W from 3.54 to 3.17 Å and W–W from 3.54 to 3.18 Å."}, {"method": "r²SCAN+rVV10, roughly, in the small cell", "above_the_lowest_eV": 0.3, "net_spin_μB": 0, "structure": "One W lies in the sheet's middle plane, in a hollow, with 2 W at 2.58 and 2.64 Å, 6 Te at 2.69 (×2), 2.72 (×2) and 2.82 (×2) Å and 1 Ti at 2.87 Å. One Ti lies in the sheet's middle plane, in a hollow, with 4 W at 2.64, 2.83, 2.87 and 3.64 Å and 6 Te at 2.65 (×2), 2.79 (×2) and 3.01 (×2) Å. A site of W is empty, and around it Te–Te is 3.52, 3.71, 3.80 (×2), 3.83 (×4) and 3.89 Å, against 3.54 and 3.60 Å in the perfect sheet. Of the host's atoms, these have drawn together: W–W from 3.54 to 3.09 Å and W–W from 3.54 to 3.14 Å (×2)."}, {"method": "r²SCAN+rVV10, roughly, in the small cell", "above_the_lowest_eV": 0.36, "net_spin_μB": 2, "structure": "One W lies in the sheet's middle plane, in a hollow, with 2 W at 2.61 and 2.63 Å, 6 Te at 2.69 (×2), 2.74 (×2) and 2.83 (×2) Å and 1 Ti at 2.89 Å. One Ti lies in the sheet's middle plane, in a hollow, with 3 W at 2.64, 2.68 and 2.89 Å and 6 Te at 2.68 (×2), 2.77 (×2) and 2.92 (×2) Å. A site of W is empty, and around it Te–Te is 3.52, 3.70 (×2), 3.77 (×2), 3.85 (×2) and 3.90 (×2) Å, against 3.54 and 3.60 Å in the perfect sheet. Of the host's atoms, these have drawn together: W–W from 3.54 to 3.16 Å and W–W from 3.54 to 3.17 Å."}, {"method": "r²SCAN+rVV10, roughly, in the small cell", "above_the_lowest_eV": 0.42, "net_spin_μB": 0, "structure": "One Ti lies in the sheet's middle plane, in a hollow, with 3 W at 2.48 Å and 6 Te at 2.73 Å. Of the host's atoms, these have drawn together: W–W from 3.54 to 3.13 Å (×2), W–W from 3.54 to 3.14 Å and W–W from 3.54 to 3.15 Å."}], "run_times": ["r²SCAN+rVV10 single point in our DFT code (36 atoms): 15 s on 4 vCPUs (AMD EPYC).", "r²SCAN+rVV10 rough relaxations of the search, up to eight in turn, in our DFT code, 21 runs (37 atoms): 53 to 1,760 s each on 4 vCPUs (AMD EPYC 9755).", "relaxations with a learned potential, and not DFT (37 atoms): 3 s on one shared H100.", "r²SCAN+rVV10 single point in our DFT code, 7 runs (108 to 109 atoms): 45 to 263 s each on 16 vCPUs (AMD EPYC, AMD EPYC 9755).", "r²SCAN+rVV10 relaxation in our DFT code, 16 runs (109 atoms): 167 to 661 s each on 16 vCPUs (AMD EPYC 9755).", "HSE06 single point in our DFT code (108 atoms): 13 s on one H100.", "HSE06 relaxation in our DFT code, 17 runs (109 atoms): 14 to 53 s each on one H100.", "HSE06 search for a lower electronic state in our DFT code, 6 runs (109 atoms): 55 to 86 s each on one H100.", "r²SCAN+rVV10 search for a lower electronic state in our DFT code, 6 runs (109 atoms): 473 to 1,367 s each on 16 vCPUs (AMD EPYC 9755, Intel Xeon 6975P-C).", "screened hybrid single point in our DFT code (108 atoms): 33 s on one H200.", "screened hybrid single point with a search for a lower electronic state in our DFT code, 5 runs (109 atoms): 52 to 174 s each on one H100.", "rev-vdW-DF2 single point in our DFT code (108 atoms): 26 s on 16 vCPUs (AMD EPYC).", "rev-vdW-DF2 relaxation with a search for a lower electronic state in our DFT code, 5 runs (109 atoms): 144 to 645 s each on 16 vCPUs (AMD EPYC 9755).", "r²SCAN+rVV10 spin–orbit single point in our DFT code (108 atoms): 17 s on one H200.", "r²SCAN+rVV10 spin–orbit single point with a search for a lower electronic state in our DFT code, 5 runs (109 atoms): 24 to 62 s each on one H100."]}